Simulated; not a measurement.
{"formula": "Sr4CaRu3O12", "space_group": "Im-3m", "property": "magnetic ground state among collinear orders", "method": {"name": "r²SCAN", "program": "dft", "known_error": "On oxides and halides that come out as metals without a U in our tests, it told rightly whether a magnet has a net moment or is an antiferromagnet in 25 of 44, and gave moments to 32 of 38 that have no magnetic order. Its competing phases and elements may have used any of our builds. Put on one zero, their energies agreed within 0.13 meV per atom in nine of ten, but about one magnetic run in fifty ended in another state."}, "notes": ["The moments are spins alone, and a site's is that within a sphere whose radius is about 0.4 of its atom's shortest bond. That holds only a third to three quarters of a 4d or 5d ion's spin.", "A label such as O1 counts that element's sites, in the structure's order.", "Without a U, r²SCAN can turn an insulating oxide or halide with moments into a metal.", "r²SCAN can give a metal moments that are too large, or that the real one lacks, and can choose the wrong order."], "caution": "Some of these results are doubtful; see the notes after them.", "values": {"magnetic_order": "antiferromagnetic", "kind_of_order_is_decided_in_this_method": false, "net_moment_μB_per_formula_unit": 0.0, "site_moments_μB": {"Ru": [1.39, -1.39, 1.19, -1.19], "O1": [0.13, -0.13, 0.0], "O2": [0.2, -0.2, 0.17, -0.17]}, "list_of_orders": [{"order": "spins opposed in 2/3 of the Ru–Ru pairs at 4.02 Å", "energy_meV_per_magnetic_atom": -23}, {"order": "the ground state's order (spins opposed in 1/3 of the Ru–Ru pairs at 4.02 Å)", "energy_meV_per_magnetic_atom": -19.2}, {"order": "spins opposed in all of the Ru–Ru pairs at 4.02 Å", "energy_meV_per_magnetic_atom": -2.2}, {"order": "parallel spins", "energy_meV_per_magnetic_atom": 0}]}, "structure": {"cell": {"a": 8.04}, "sites": [["Sr", "8c", 0.25, 0.25, 0.25], ["Ca", "2a", 0, 0, 0], ["Ru", "6b", 0, 0.5, 0.5], ["O", "12d", 0.25, 0, 0.5], ["O", "12e", 0.267, 0, 0]], "relaxed_in": "r²SCAN", "starting_structure": "a calculated one from the Alexandria database"}, "ground_state": {"method": "r²SCAN", "program": "dft", "energy_above_hull_meV_per_atom": 82}, "notes_on_the_results": {"notes": ["By their coarse meshes of k-points, the list's energies can be several meV off.", "The magnetic order is undecided, since the lowest states are too close to rank with confidence. One of them has a net moment of 4.0 μB per formula unit, and the values are for another. Spins are opposed in 1/3 of the Ru–Ru pairs at 4.02 Å and in 2/3 at 5.69 Å. The spins form alternating (100) layers, 4.0 Å apart. The pairs that O bridges at over 140° are Ru–O–Ru at 4.02 Å (180°), 1/3 opposed.", "This is the lowest state found from five collinear starts. The list's distances and energies, per Ru, are from rougher runs with fewer k-points, on the structure relaxed from parallel spins. With the two compared states relaxed and with the full k-points, this state lies 40 meV per Ru below parallel spins. The order that is lowest in the list ends 1.2 meV per Ru above this one. The list leaves out the state without moments, which lies at +506.", "In its magnetic order, a distortion strains the crystal by up to 0.8% and shifts atoms by up to 0.03 Å, which is averaged out in the structure that is given. Before that averaging, 2/3 of Ru has 6 O (2 at 1.88 and 4 at 1.99 Å) and 1/3 has 6 O (2 at 1.86 and 4 at 2.05 Å).", "The ground state leaves out spin–orbit coupling, which is strong on Ru, and can change or remove the moments, and with them the order and any gap."]}}